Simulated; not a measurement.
{"formula": "KNaUBr6", "space_group": "P-31c", "property": "magnetic ordering temperature, exchange couplings and magnons", "method": {"name": "r²SCAN+U (U = 1 eV on uranium) fit to collinear orders' energies, with a classical Monte Carlo", "program": "The DFT code and UppASD 6.0.2", "known_error": "Our tests had too few crystals with such spins to give its error."}, "notes": ["These values belong to the calculated collinear order, which may well not be the real one, and another order would have others.", "The couplings are from the energies of collinear orders, with the relaxed crystal held. 9 runs were made, in cells of up to 36 atoms. The k-meshes have 9 to 18 points.", "The remaining notes are on the crystal's structure and ground state.", "The ground state's moments on uranium are the spins alone, without the orbital moments that spin–orbit coupling brings. The real moments on uranium, and their order, may be quite different, or they may vanish.", "In our tests on UO₂, CeO₂ and CeF₃, the gap in r²SCAN+U was about 1 to 3 eV too narrow (against the measured gaps in Chen and Kaltsoyannis, J. Phys. Chem. C 126, 11426, 2022; Lukens et al., Chemical Science, 2023; and Itoh et al., Journal of Luminescence, 2009).", "With spin–orbit coupling a gap in r²SCAN+U is usually too narrow, so it needn't be nearer the real one than the gap without.", "r²SCAN+U can choose the wrong magnetic order, or give one to a crystal that really has none."], "caution": "Some of these results are doubtful; see the notes after them.", "structure": {"cell": {"a": 7.438, "c": 14.072}, "sites": [["K", "2b", 0, 0, 0], ["Na", "2c", "1/3", "2/3", 0.25], ["U", "2d", "2/3", "1/3", 0.25], ["Br", "12i", 0.0176, 0.3726, 0.6341]], "relaxed_in": "r²SCAN+U (U = 1 eV on uranium)", "starting_structure": "a calculated one from the Alexandria database"}, "values": {"curie_temperature_K": null}, "ground_state": {"method": "r²SCAN+U", "program": "dft", "energy_above_hull_meV_per_atom": 7, "magnetic_order": "ferromagnetic", "kind_of_order_is_decided_in_this_method": false}, "notes_on_the_results": {"notes": ["The fit is too poor for any of the figures below to be given as a value. Such a misfit comes from couplings of more than two spins, from orbitals that are filled differently in different orders, or from longer couplings than could be fitted.", "They are fitted to E = −Σ J e·e over pairs of unit vectors, so a positive J favours parallel spins. There are 2 couplings, out to 8.2 Å, which take in those of longer bonds. The fit misses the energies by 0.00 meV per spin, where those energies span 0.01 meV per spin. The spins are U 2.0 μB, by the orders' net moments. Spin–orbit coupling is left out, and the functional describes the f moments of U badly, so what follows may be far from the truth.", "No coupling reaches 0.01 meV, so its spins are as good as free, and there are no values.", "The remaining notes are on the crystal's structure and ground state.", "The magnetic order is undecided, since the lowest states are too close to rank with confidence. The spins lie 7.4 Å or more apart and hardly couple, so they would be paramagnetic at all but the lowest temperatures."]}, "run_times": {"this_property": ["r²SCAN+U single point, 2 runs (18 atoms, 18 k-points, spin-polarised): 50 to 91 s each on 4 vCPUs (Intel Xeon).", "r²SCAN+U single point, 7 runs (36 atoms, spin-polarised): from 16 s (9 k-points) to 49 s (12 k-points) on 16 vCPUs, summing to 4.0 min.", "Together these used 73 vCPU-minutes."]}}